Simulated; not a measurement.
{"material": "amorphous Al₀.₆Sc₀.₄O₁.₅ on 4H-SiC", "family": "amorphous insulators on GaN and silicon carbide", "design": {"channel": "4H-SiC", "host": "Al", "guest": "Sc", "share": 0.4, "nitrogen": 0}, "what": "one cell of amorphous Al₀.₆Sc₀.₄O₁.₅", "formula": "Al29Sc19O72", "method": "Quenched from the melt with the learned potential PET-MAD, which also gave the vibrations, and relaxed with its cell in r²SCAN (our DFT code). The gap with vibrations is from one snapshot, so its difference from the gap at rest is noisy. A gap is at Γ. It passes over one filled level for every 20 anions, and up to as many empty ones that are spread over fewer than ten atoms. Our DFT code is version 0.2.0, and VASP is version 6.6.1, in our patched build r10. PET-MAD gives forces in two ways, as the gradient of its energy and by a quicker direct prediction, which needn't agree with it. This cell was quenched with the gradient, and the glasses in the method's own check against measurements with the direct forces. The optical permittivity is from r²SCAN in VASP.", "check_against_measurements": {"summary": "Barriers for holes were compared with 18 photoemission values from three groups, mostly of simple oxides on GaN. A change of insulator within one group's values was 0.63 eV off, against 1.03 eV for predicting no change, but among the metal oxides alone it was hardly better than predicting no change. Barriers for electrons failed the same check (1.6 eV off, no better than no change), and oxynitrides, the interface's own dipole and the other properties are unchecked.", "properties": {"barrier for holes": {"bar": "missed, with an error in a change of 0.63 eV, where 0.5 was allowed and predicting no change gives 1.03", "least_change_taken_as_resolved": "0.65 eV"}}, "failed": {"barrier for electrons": "an error in a change of 1.63 eV, against a bar of 0.50 and 1.60 for predicting no change"}}, "known_limit": "Against 12 measured cases on GaN and SiC, ten of this method's conduction edges were within about 0.8 eV, as often high as low. MgO's was about 3 eV too low, and that of an oxide of Al and Ti 1.5 eV too high. So a change in the barrier for electrons between insulators was no better than predicting none.", "caveats": ["By our own rule, a cell is partly crystallised if its cations' strongest Bragg peak is over half a perfect crystal's. Glassy ones have 0.15 to 0.4 of it, and some lie between.", "The hybrid's gaps of these glasses can miss those of real films by about 2 eV either way. Silica's is 9.9 eV against a measured 8.9 (Afanas'ev and Stesmans, 2000), and MgO's barriers on GaN are 2.3 eV for holes and 0.1 for electrons, against a measured 1.2 and 2.8 (Supardan and colleagues, 2019)."], "quench_ps": 13.8, "partly_crystallised": false, "density_g_cm3": 3.277, "optical_permittivity_zz": 3.328, "gap_ev": {"r2scan": 4.502, "hse06": 5.635, "dielectric_dependent_pbe0": 6.879, "dielectric_dependent_pbe0_with_vibrations": 6.473}, "cations": {"Al": {"anions_around": 4.345, "median_bond_angstrom": 1.788}, "Sc": {"anions_around": 5.842, "median_bond_angstrom": 2.112}}, "largest_force_left_ev_angstrom": 0.039, "structure_from_learned_potential": {"lattice_angstrom": [[11.236, 0.0, 0.0], [0.0, 11.236, 0.0], [0.0, 0.0, 11.236]], "sites_fractional": [["O", 0.8255, 0.4554, 0.1524], ["Al", 0.0397, 0.0483, 0.0679], ["O", 0.4775, 0.3507, 0.2275], ["O", 0.1854, 0.8018, 0.2665], ["Al", 0.7235, 0.6942, 0.3746], ["O", 0.1423, 0.1102, 0.1696], ["Al", 0.2805, 0.6832, 0.2428], ["Sc", 0.1843, 0.3667, 0.9031], ["O", 0.4663, 0.0082, 0.8807], ["Al", 0.8475, 0.9511, 0.4095], ["O", 0.041, 0.4577, 0.7122], ["O", 0.36, 0.0439, 0.6613], ["O", 0.6511, 0.9057, 0.6434], ["Sc", 0.0224, 0.6147, 0.8275], ["O", 0.5693, 0.154, 0.3907], ["O", 0.591, 0.4344, 0.7799], ["O", 0.137, 0.9203, 0.0638], ["O", 0.9019, 0.5185, 0.9112], ["Al", 0.4366, 0.0627, 0.3934], ["Al", 0.4864, 0.1248, 0.0082], ["O", 0.2381, 0.31, 0.2919], ["O", 0.7905, 0.2594, 0.4476], ["O", 0.195, 0.6323, 0.6571], ["O", 0.5308, 0.2306, 0.9008], ["O", 0.1984, 0.9868, 0.8167], ["Al", 0.7125, 0.1689, 0.343], ["Sc", 0.6485, 0.5433, 0.6226], ["O", 0.0212, 0.784, 0.8874], ["Al", 0.1047, 0.9978, 0.4585], ["Al", 0.766, 0.0345, 0.1312], ["O", 0.3019, 0.4586, 0.7713], ["Al", 0.1887, 0.4724, 0.6597], ["O", 0.111, 0.0991, 0.5919], ["Al", 0.3447, 0.9372, 0.7899], ["Sc", 0.8733, 0.3778, 0.3149], ["O", 0.8777, 0.9121, 0.7092], ["O", 0.9778, 0.3858, 0.4577], ["Al", 0.2454, 0.4427, 0.3827], ["O", 0.9628, 0.6867, 0.6604], ["Sc", 0.4798, 0.3187, 0.412], ["O", 0.9967, 0.3124, 0.214], ["O", 0.8406, 0.0523, 0.5293], ["O", 0.7316, 0.2722, 0.2252], ["Sc", 0.6345, 0.4326, 0.1805], ["O", 0.0266, 0.6045, 0.1323], ["Sc", 0.0731, 0.119, 0.7733], ["O", 0.7997, 0.4126, 0.6524], ["Al", 0.3141, 0.9254, 0.5483], ["O", 0.7036, 0.6671, 0.7415], ["Al", 0.6131, 0.9471, 0.9303], ["Al", 0.1437, 0.8769, 0.9147], ["O", 0.1661, 0.864, 0.5614], ["O", 0.4183, 0.7176, 0.3063], ["O", 0.3638, 0.1922, 0.4508], ["O", 0.6015, 0.8005, 0.964], ["Al", 0.3747, 0.7327, 0.9966], ["Al", 0.4469, 0.4235, 0.7167], ["O", 0.3937, 0.845, 0.1025], ["O", 0.7729, 0.8241, 0.455], ["O", 0.0455, 0.1371, 0.3876], ["O", 0.9954, 0.9033, 0.3843], ["O", 0.1441, 0.5393, 0.931], ["Al", 0.537, 0.8336, 0.5723], ["Sc", 0.3542, 0.6573, 0.7491], ["O", 0.8414, 0.7103, 0.2593], ["O", 0.3987, 0.8239, 0.6688], ["O", 0.247, 0.3941, 0.071], ["Sc", 0.2679, 0.2065, 0.6017], ["Sc", 0.8788, 0.9043, 0.8864], ["O", 0.1969, 0.2448, 0.7666], ["Al", 0.629, 0.3538, 0.9079], ["Al", 0.7129, 0.2978, 0.5829], ["Al", 0.8889, 0.567, 0.0629], ["O", 0.3696, 0.1713, 0.0906], ["O", 0.4285, 0.2779, 0.6663], ["O", 0.3959, 0.4886, 0.4085], ["O", 0.4635, 0.564, 0.6467], ["O", 0.2563, 0.9966, 0.4081], ["O", 0.2892, 0.8019, 0.8801], ["O", 0.7688, 0.6621, 0.0337], ["Al", 0.1073, 0.2205, 0.2727], ["Sc", 0.0221, 0.724, 0.2962], ["O", 0.8128, 0.8985, 0.0703], ["Al", 0.7515, 0.7722, 0.14], ["Sc", 0.5116, 0.143, 0.7364], ["O", 0.4504, 0.6375, 0.8979], ["O", 0.2175, 0.3898, 0.5317], ["O", 0.7829, 0.5989, 0.4983], ["Sc", 0.8889, 0.2898, 0.064], ["O", 0.7246, 0.0064, 0.8416], ["O", 0.6275, 0.5659, 0.3087], ["O", 0.9999, 0.0264, 0.9158], ["O", 0.7702, 0.0314, 0.291], ["O", 0.4329, 0.9888, 0.2571], ["O", 0.2886, 0.643, 0.0919], ["O", 0.9276, 0.2063, 0.7068], ["O", 0.4595, 0.9296, 0.4788], ["Al", 0.3389, 0.3052, 0.163], ["Al", 0.0946, 0.726, 0.577], ["Al", 0.1697, 0.5385, 0.0911], ["Sc", 0.8003, 0.7732, 0.6288], ["O", 0.7745, 0.3024, 0.9231], ["O", 0.0204, 0.2916, 0.9363], ["O", 0.6351, 0.8026, 0.2397], ["O", 0.6049, 0.4663, 0.0138], ["O", 0.6191, 0.0487, 0.0604], ["O", 0.6712, 0.1657, 0.6605], ["O", 0.2012, 0.5519, 0.2784], ["Al", 0.4877, 0.8449, 0.2285], ["Al", 0.7597, 0.0226, 0.6747], ["O", 0.0438, 0.6448, 0.452], ["O", 0.5738, 0.6984, 0.4939], ["Al", 0.4953, 0.6069, 0.3878], ["Sc", 0.9324, 0.5223, 0.5594], ["Sc", 0.6327, 0.6339, 0.9086], ["Sc", 0.9013, 0.3571, 0.8038], ["Sc", 0.9569, 0.2035, 0.5296], ["Sc", 0.2552, 0.9588, 0.2025], ["O", 0.5989, 0.388, 0.5259], ["O", 0.8975, 0.1146, 0.1021]]}, "structure_after_r2scan": {"lattice_angstrom": [[11.28, -0.131, -0.081], [-0.131, 11.214, 0.081], [-0.081, 0.081, 11.175]], "sites_fractional": [["O", 0.8269, 0.4602, 0.1542], ["Al", 0.0351, 0.0457, 0.0688], ["O", 0.4798, 0.3503, 0.2225], ["O", 0.1869, 0.8007, 0.2693], ["Al", 0.7246, 0.6975, 0.3646], ["O", 0.1401, 0.1095, 0.1689], ["Al", 0.2765, 0.6811, 0.2468], ["Sc", 0.184, 0.3661, 0.9028], ["O", 0.4671, 0.0022, 0.8849], ["Al", 0.8487, 0.9545, 0.4079], ["O", 0.0401, 0.4575, 0.7122], ["O", 0.3583, 0.0419, 0.6652], ["O", 0.6529, 0.9014, 0.6387], ["Sc", 0.0243, 0.6129, 0.8285], ["O", 0.5682, 0.1536, 0.3852], ["O", 0.5895, 0.4372, 0.7827], ["O", 0.1311, 0.9177, 0.0678], ["O", 0.9092, 0.5105, 0.9166], ["Al", 0.4344, 0.0629, 0.3936], ["Al", 0.4866, 0.1207, 0.0133], ["O", 0.2437, 0.3042, 0.2925], ["O", 0.7897, 0.2603, 0.4474], ["O", 0.1954, 0.6296, 0.6482], ["O", 0.5332, 0.2278, 0.9059], ["O", 0.1996, 0.9918, 0.825], ["Al", 0.7112, 0.1697, 0.3416], ["Sc", 0.6463, 0.5435, 0.6211], ["O", 0.0173, 0.7806, 0.8882], ["Al", 0.1052, 0.0012, 0.459], ["Al", 0.7696, 0.0386, 0.1316], ["O", 0.3006, 0.4596, 0.771], ["Al", 0.1861, 0.4694, 0.6574], ["O", 0.1098, 0.0983, 0.5942], ["Al", 0.3403, 0.9356, 0.7934], ["Sc", 0.8777, 0.3775, 0.3122], ["O", 0.8754, 0.9113, 0.712], ["O", 0.9759, 0.3889, 0.46], ["Al", 0.2494, 0.4366, 0.3829], ["O", 0.9641, 0.6868, 0.6583], ["Sc", 0.4832, 0.318, 0.4085], ["O", 0.0024, 0.3176, 0.2125], ["O", 0.8408, 0.0518, 0.5295], ["O", 0.7331, 0.2739, 0.2235], ["Sc", 0.6377, 0.4339, 0.1808], ["O", 0.0315, 0.6072, 0.1321], ["Sc", 0.0709, 0.1183, 0.776], ["O", 0.7981, 0.4132, 0.6534], ["Al", 0.3135, 0.9265, 0.5499], ["O", 0.7049, 0.6667, 0.7423], ["Al", 0.6136, 0.946, 0.9363], ["Al", 0.1376, 0.8782, 0.9171], ["O", 0.1654, 0.8653, 0.5616], ["O", 0.4169, 0.7179, 0.3053], ["O", 0.3705, 0.1921, 0.4582], ["O", 0.6199, 0.8013, 0.9872], ["Al", 0.3669, 0.7341, 0.997], ["Al", 0.4448, 0.4232, 0.7199], ["O", 0.3955, 0.8491, 0.0967], ["O", 0.7759, 0.8239, 0.4495], ["O", 0.046, 0.1409, 0.3882], ["O", 0.9953, 0.9086, 0.381], ["O", 0.1481, 0.5391, 0.9312], ["Al", 0.5335, 0.8312, 0.5727], ["Sc", 0.3525, 0.6553, 0.748], ["O", 0.8372, 0.7114, 0.2475], ["O", 0.3977, 0.8229, 0.6717], ["O", 0.2468, 0.3918, 0.0721], ["Sc", 0.2688, 0.2059, 0.6053], ["Sc", 0.874, 0.8944, 0.8893], ["O", 0.1939, 0.2477, 0.7651], ["Al", 0.6305, 0.3539, 0.9094], ["Al", 0.7136, 0.2968, 0.5816], ["Al", 0.8931, 0.5718, 0.0636], ["O", 0.3681, 0.1672, 0.0905], ["O", 0.4276, 0.2757, 0.6778], ["O", 0.3991, 0.4849, 0.408], ["O", 0.4625, 0.5643, 0.6489], ["O", 0.2561, 0.0016, 0.4085], ["O", 0.2789, 0.7991, 0.8792], ["O", 0.782, 0.6684, 0.0192], ["Al", 0.1084, 0.2202, 0.2697], ["Sc", 0.0159, 0.733, 0.2901], ["O", 0.8196, 0.905, 0.0743], ["Al", 0.7388, 0.7757, 0.1228], ["Sc", 0.5139, 0.1404, 0.7404], ["O", 0.4535, 0.6522, 0.8992], ["O", 0.217, 0.3855, 0.5321], ["O", 0.7794, 0.6014, 0.4969], ["Sc", 0.8937, 0.296, 0.061], ["O", 0.721, 0.002, 0.8409], ["O", 0.6256, 0.5667, 0.3075], ["O", 0.9968, 0.0201, 0.9165], ["O", 0.7714, 0.0359, 0.2911], ["O", 0.4316, 0.9869, 0.258], ["O", 0.288, 0.6425, 0.0956], ["O", 0.9263, 0.2045, 0.7061], ["O", 0.4567, 0.9305, 0.4816], ["Al", 0.3404, 0.3019, 0.1614], ["Al", 0.0938, 0.7254, 0.5724], ["Al", 0.17, 0.5352, 0.094], ["Sc", 0.8001, 0.7735, 0.6251], ["O", 0.7741, 0.3027, 0.9225], ["O", 0.0219, 0.2864, 0.9335], ["O", 0.634, 0.8009, 0.2383], ["O", 0.6107, 0.4696, 0.0121], ["O", 0.6212, 0.0485, 0.0637], ["O", 0.6708, 0.1635, 0.6599], ["O", 0.2027, 0.5448, 0.2793], ["Al", 0.4873, 0.8457, 0.2261], ["Al", 0.7587, 0.0207, 0.6751], ["O", 0.0373, 0.6497, 0.4458], ["O", 0.5706, 0.6983, 0.4951], ["Al", 0.4955, 0.6075, 0.3855], ["Sc", 0.9283, 0.5249, 0.558], ["Sc", 0.6345, 0.6326, 0.9077], ["Sc", 0.901, 0.3544, 0.8016], ["Sc", 0.9575, 0.2042, 0.5295], ["Sc", 0.2544, 0.9603, 0.2023], ["O", 0.5985, 0.3855, 0.528], ["O", 0.8999, 0.1209, 0.1009]]}, "run_times": ["r²SCAN and HSE06 on the channel's crystal in our DFT code (8 atoms): 8 s on 16 vCPUs (Intel Xeon).", "melt and quench of the insulator on the channel with PET-MAD, 10 runs (285 atoms): 1,368 to 2,111 s each on 16 vCPUs (AMD EPYC).", "r²SCAN relaxation of the stack in our DFT code, 10 runs (381 atoms): 144 to 505 s each on 16 vCPUs (AMD EPYC, Intel Xeon).", "melt, quench and vibrations of the glass with PET-MAD, on its energy's gradient, 6 runs (120 atoms): 4,727 to 6,470 s each on 4 vCPUs (AMD EPYC).", "r²SCAN relaxation of the glass in our DFT code, 6 runs (120 atoms): 96 to 236 s each on 16 vCPUs (AMD EPYC, Intel Xeon).", "levels of the glass in our DFT code, once with HSE06 and twice with dielectric-dependent PBE0, 6 runs (120 atoms): 203 to 585 s each on 16 vCPUs (AMD EPYC, Intel Xeon)."]}